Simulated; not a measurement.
{"formula": "InAl3P4", "space_group": "P-43m", "property": "a dopant's or impurity's charge states, levels and formation energy", "of": {"defect": "interstitial Ru"}, "series": ["Guests between the atoms in InAl3P4 (P-43m)", "Ru between the atoms in different crystals"], "results": {"r²SCAN": {"method": {"name": "r²SCAN supercell at one k-point, searched from several starting structures in PBEsol, corrected for its size, and set against HSE06's band edges, with the energies of the states that are stable or nearly so from a larger supercell of 96 atoms", "program": "VASP 6.6.1 for the supercells and the alignment of the band edges, and our DFT code for the host's permittivities, gap in HSE06 and competing phases, with our own scripts for the search, the relaxations and the size correction", "known_error": "As it's run here, against 10 measured levels of interstitials (all in Si or Ge), this method was 0.08 eV off on average, or 7% of the gap (18% at worst), where guessing mid-gap is 27% off. Any that it didn't find in the gap (2) count as at its edge. That passed our mark. As it's run here, against 33 measured levels of 4d and 5d metals on a site (21 in Si or Ge), this method was 0.18 eV off on average, or 14% of the gap (35% at worst), and mostly too high, where guessing mid-gap is 26% off. Any that it didn't find in the gap (5) count as at its edge. That passed our mark. The tests of the method as it's run here weren't blind: the calculation, and our rules for which values count, were refined after results on those cases had been seen, though nothing was fitted to them. Formation energies were checked only for 8 interstitial 3d metals in Si, and were 0.43 eV (16%) from measured ones on average, and mostly too low.", "formation_energies": "They are VASP's, all lowered by 0.05 eV, which is our DFT code's difference from it on single points at a charge of +1, each with its own elements. That is because VASP's PAW files here are lighter."}, "values": {"host_band_gap_in_HSE06_eV": 2.4, "stable_charges": [2, 1, 0, -1, -2], "transition_levels": [{"charges": "+2/+1", "above_valence_band_eV": 0.81, "below_conduction_band_eV": 1.59}, {"charges": "+1/0", "above_valence_band_eV": 1.28, "below_conduction_band_eV": 1.12}, {"charges": "0/-1", "above_valence_band_eV": 2.03, "below_conduction_band_eV": 0.37}, {"charges": "-1/-2", "above_valence_band_eV": 2.04, "below_conduction_band_eV": 0.36}], "formation_energy_with_fermi_level_at_valence_band_top_eV": {"+3": 1.79, "+2": 1.14, "+1": 1.96, "0": 3.24, "-1": 5.27, "-2": 7.32}, "formation_energy_with_fermi_level_in_mid_gap_eV": 3.16, "growth_for_these_energies": {"favours_the_defect": "most", "chemical_potentials_from_elements_at_0_K_eV": {"Ru": -0.72}, "in_equilibrium_with": ["the phases into which the crystal would decompose, in its place", "solid RuIn₃ from the Materials Project", "solid InP from the Materials Project", "solid RuP₂ from the Materials Project"]}, "unpaired_electrons": {"+2": 0, "+1": 1, "0": 2, "-1": 1, "-2": 0}}, "bader_charges": {"method": "Bader's partition of r²SCAN's density in our DFT code, on VASP's structures and spins, in units of e. They are usually much smaller than formal charges.", "by_the_cell's_charge": {"+2": {"guest": -0.11, "nearest_neighbours": [{"element": "In", "count": 1, "mean_charge": 0.97, "in_the_perfect_crystal": 0.95}, {"element": "Al", "count": 3, "mean_charge": 2.24, "in_the_perfect_crystal": 2.2}, {"element": "P", "count": 6, "mean_charge": -1.71, "in_the_perfect_crystal": -1.89}]}, "+1": {"guest": -0.29, "nearest_neighbours": [{"element": "In", "count": 1, "mean_charge": 0.94, "in_the_perfect_crystal": 0.95}, {"element": "Al", "count": 3, "mean_charge": 2.23, "in_the_perfect_crystal": 2.2}, {"element": "P", "count": 6, "mean_charge": -1.76, "in_the_perfect_crystal": -1.89}]}, "0": {"guest": -0.46, "nearest_neighbours": [{"element": "In", "count": 1, "mean_charge": 0.91, "in_the_perfect_crystal": 0.95}, {"element": "Al", "count": 3, "mean_charge": 2.22, "in_the_perfect_crystal": 2.2}, {"element": "P", "count": 6, "mean_charge": -1.81, "in_the_perfect_crystal": -1.89}]}, "−1": {"guest": -0.61, "nearest_neighbours": [{"element": "In", "count": 2, "mean_charge": 0.91, "in_the_perfect_crystal": 0.95}, {"element": "Al", "count": 4, "mean_charge": 2.21, "in_the_perfect_crystal": 2.2}, {"element": "P", "count": 4, "mean_charge": -1.89, "in_the_perfect_crystal": -1.89}]}, "−2": {"guest": -0.85, "nearest_neighbours": [{"element": "In", "count": 2, "mean_charge": 0.89, "in_the_perfect_crystal": 0.95}, {"element": "Al", "count": 4, "mean_charge": 2.21, "in_the_perfect_crystal": 2.2}, {"element": "P", "count": 4, "mean_charge": -1.96, "in_the_perfect_crystal": -1.89}]}}}, "second_code": {"method": "Our DFT code repeated the stable states in r²SCAN as single points on VASP's structures and spins, with its own PAW files and its own energies of the elements. It then searched each for a lower electronic state, with the spin free and the atoms held. The structures, the band edges, any change in a larger supercell and any hydrogen-like estimate are taken from the first calculation, so those aren't checked.", "levels_above_valence_band": {"(+2/+1)": {"VASP_eV": 0.81, "dft_eV": 0.8, "difference_as_percent_of_the_gap": -0.6}, "(+1/0)": {"VASP_eV": 1.28, "dft_eV": 1.26, "difference_as_percent_of_the_gap": -1.1}, "(0/−1)": {"VASP_eV": 2.03, "dft_eV": 2.06, "difference_as_percent_of_the_gap": 1.1}, "(−1/−2)": {"VASP_eV": 2.04, "dft_eV": 2.04, "difference_as_percent_of_the_gap": 0.0}}, "formation_energy_from_the_elements_in_mid_gap": {"VASP_eV": 2.49, "dft_eV": 2.44, "difference_as_percent": -2.0}, "search_by_charge": {"+2": "It found no state more than 0.05 eV lower.", "+1": "It found no state more than 0.05 eV lower.", "0": "It found no state more than 0.05 eV lower.", "−1": "It found no state more than 0.05 eV lower.", "−2": "It found no state more than 0.05 eV lower."}}, "g0w0": {"method": "Our DFT code ran G₀W₀ from r²SCAN, without spin–orbit coupling, on the host's own cell, with a k-mesh of 3×3×3, and on the defect's closed shells, with the supercell's 48 sites and one k-point. A closed shell's quasiparticle gives the level with the atoms held, and our own code corrects that for the cell's size, taking its charge as a point. VASP's energy of the relaxation that follows is added where an electron leaves, and subtracted where one arrives. A level that takes several electrons at once is the mean of its steps. These levels weren't converged in the cell's size or checked against measurements, and a d or f level can depend strongly on the functional from which G₀W₀ starts.", "host's_gap_eV": 2.68, "levels": {"(+2/+1)": {"r²SCAN's_level_as_percent_of_HSE06's_gap": 34, "G₀W₀'s_level_above_its_valence_band_eV": 0.94, "as_percent_of_its_gap": 35, "steps": [{"from_charge": 2, "to_charge": 1, "G₀W₀'s_level_with_the_atoms_held_eV": 1.13, "r²SCAN's_relaxation_energy_eV": 0.22, "change_in_a_larger_supercell_eV": 0.02}]}, "(−1/−2)": {"r²SCAN's_level_as_percent_of_HSE06's_gap": 85, "G₀W₀'s_level_above_its_valence_band_eV": 2.29, "as_percent_of_its_gap": 86, "steps": [{"from_charge": -2, "to_charge": -1, "G₀W₀'s_level_with_the_atoms_held_eV": 2.16, "r²SCAN's_relaxation_energy_eV": 0.2, "change_in_a_larger_supercell_eV": -0.07}]}}}}, "HSE06": {"method": {"name": "HSE06 supercell at one k-point, with the atoms relaxed from where r²SCAN left them after a search in PBEsol, and corrected for its size, with r²SCAN's changes of energy in a larger supercell of 96 atoms", "program": "Our DFT code, after the semilocal runs in VASP 6.6.1, with our own scripts for the search, the relaxations and the size correction", "known_error": "As it's run here, against 9 measured levels of interstitials (all in Si or Ge), this method was 0.13 eV off on average, or 12% of the gap (28% at worst), where guessing mid-gap is 26% off. Any that it didn't find in the gap (2) count as at its edge. That missed our pass mark, since it lacked over a fifth of the levels. It gave no value for 1 more. As it's run here, against 33 measured levels of 4d and 5d metals on a site (21 in Si or Ge), this method was 0.12 eV off on average, or 10% of the gap (32% at worst), and mostly too high, where guessing mid-gap is 26% off. Any that it didn't find in the gap (6) count as at its edge. That passed our mark. The tests of the method as it's run here weren't blind: the calculation, and our rules for which values count, were refined after results on those cases had been seen, though nothing was fitted to them."}, "values": {"host_band_gap_eV": 2.4, "stable_charges": [2, 1, 0, -1, -2], "transition_levels": [{"charges": "+2/+1", "above_valence_band_eV": 0.72, "below_conduction_band_eV": 1.68}, {"charges": "+1/0", "above_valence_band_eV": 1.25, "below_conduction_band_eV": 1.15}, {"charges": "0/-1", "above_valence_band_eV": 2.09, "below_conduction_band_eV": 0.31}, {"charges": "-1/-2", "above_valence_band_eV": 2.12, "below_conduction_band_eV": 0.28}], "capture_of_a_carrier": {"charge_before": 0, "captures": "hole", "zero_phonon_line_eV": 1.25, "relaxation_energy_eV": 0.25, "mean_phonon_energy_meV": 35, "huang_rhys_factor": 7.3, "classical_barrier_to_nonradiative_capture_eV": 0.97, "emission_peak_if_radiative_eV": 0.99, "emission_width_at_300_K_eV": 0.29}}}, "DD-RSH-CAM": {"method": {"name": "DD-RSH-CAM supercell at one k-point, with the atoms relaxed from where r²SCAN left them after a search in PBEsol, and corrected for its size, with r²SCAN's changes of energy in a larger supercell of 96 atoms", "program": "Our DFT code, after the semilocal runs in VASP 6.6.1, with our own scripts for the search, the relaxations and the size correction", "known_error": "As it's run here, against 9 measured levels of interstitials (all in Si or Ge), this method was 0.23 eV off on average, or 20% of the gap (54% at worst), and mostly too high, where guessing mid-gap is 26% off. Any that it didn't find in the gap (2) count as at its edge. That missed our pass mark, since it lacked over a fifth of the levels. It gave no value for 1 more. As it's run here, against 31 measured levels of 4d and 5d metals on a site (21 in Si or Ge), this method was 0.17 eV off on average, or 13% of the gap (32% at worst), and mostly too high, where guessing mid-gap is 25% off. Any that it didn't find in the gap (6) count as at its edge. That passed our mark. It gave no value for 2 more. The tests of the method as it's run here weren't blind: the calculation, and our rules for which values count, were refined after results on those cases had been seen, though nothing was fitted to them."}, "values": {"host_band_gap_eV": 2.55, "stable_charges": [2, 1, 0, -2], "further_charges_may_be_stable": true, "transition_levels": [{"charges": "+2/+1", "above_valence_band_eV": 0.72, "below_conduction_band_eV": 1.83}, {"charges": "+1/0", "above_valence_band_eV": 1.22, "below_conduction_band_eV": 1.32}, {"charges": "0/-2", "above_valence_band_eV": 2.4, "below_conduction_band_eV": 0.15}], "capture_of_a_carrier": {"charge_before": 1, "captures": "electron", "zero_phonon_line_eV": 1.32, "relaxation_energy_eV": 0.26, "mean_phonon_energy_meV": 34, "huang_rhys_factor": 7.6, "classical_barrier_to_nonradiative_capture_eV": 1.09, "emission_peak_if_radiative_eV": 1.07, "emission_width_at_300_K_eV": 0.29}}}}, "formation_energy_from_the_elements_in_mid_gap": {"about": "The guest comes from its element at 0 K, and any atom that it replaces returns to its own, so no compound limits their chemical potentials. The Fermi level is in the middle of HSE06's gap, and each method has its own lowest charge there. The elements have r²SCAN's structures and magnetic orders in each method, but for weak moments and moves worth under 0.05 eV, and any change that r²SCAN found in a larger supercell is added in each. Unless it's noted otherwise, the r²SCAN and rev-vdW-DF2 values are VASP's, shifted by our DFT code's difference from it on single points in r²SCAN. The HSE06 value comes from the same code and supercells as its levels, with no dispersion forces. The rev-vdW-DF2 value comes from single points in VASP on r²SCAN's structures and spins, at each charge within 0.5 eV of the lowest in r²SCAN. HSE06's and rev-vdW-DF2's formation energies haven't been checked against measurements. HSE06's value rests on elemental Ru, and a hybrid is poorly suited to a metal with partly filled d bands.", "r²SCAN": {"program": "VASP, shifted towards our DFT code", "charge": 1, "energy_eV": 2.44}, "HSE06": {"program": "our DFT code", "charge": 1, "energy_eV": 2.02, "by_charge_with_fermi_level_at_valence_band_top_eV": {"+2": 0.1, "+1": 0.82, "0": 2.07, "−1": 4.17, "−2": 6.29}}, "rev-vdW-DF2": {"program": "VASP, shifted towards our DFT code", "charge": 1, "energy_eV": 2.64}, "agreement": {"on_the_sign": "they agree", "spread_eV": 0.62, "spread_as_percent_of_the_mean_size": 26}}, "explaining_quantities": {"about": "These are for the first supercell, and the charges that came out stable, except those whose energy is only an estimate. Each functional relaxes from the last one's structure, and stops once it's predicted to gain under 8 meV more (16 in r²SCAN, after its first step), so distances may be a few hundredths of an Å off its own minimum, or still the last one's. One k-point can split bonds that should be equal, by as much as 6% for a soft centre in a narrow gap, and so a splitting of that size doesn't show a real distortion. A guest's move off its site may be false too. Orbitals are Kohn–Sham ones at the supercell's one k-point, which misses the band edges, and count from that functional's own valence-band top with no correction for the cell's charge, so they aren't transition levels. The nearest atoms needn't all be bonded.", "host_band_edges_on_r²SCAN's_structure_with_the_mean_potentials_aligned": {"r²SCAN": {"valence_band_top_eV": 0.0, "conduction_band_bottom_eV": 2.06}, "HSE06": {"valence_band_top_eV": -0.28, "conduction_band_bottom_eV": 2.12}}, "host_static_permittivity_in_r²SCAN_principal_values": [10.2, 10.2, 10.2], "r²SCAN": {"moments_and_shares": "within VASP's atomic spheres", "by_charge": {"+2": {"nearest_atoms_Å": {"Al": [2.54, 2.57, 2.57], "P": [2.6, 2.61, 2.61, 2.81, 2.81, 2.82], "In": [2.74]}, "largest_move_of_a_host_atom_Å": 0.24, "the_cell's_moment_μB": 0, "highest_filled_orbital": {"eV": -0.37, "percent_on_the_guest": 45}, "lowest_empty_orbital": {"eV": 1.1, "percent_on_the_guest": 65}}, "+1": {"nearest_atoms_Å": {"Al": [2.5, 2.51, 2.53], "P": [2.6, 2.61, 2.69, 2.76, 2.81, 3.03], "In": [2.72]}, "largest_move_of_a_host_atom_Å": 0.21, "the_cell's_moment_μB": 1, "moment_on_the_guest_μB": 0.72, "highest_filled_orbital": {"eV": 0.76, "percent_on_the_guest": 63}, "lowest_empty_orbital": {"eV": 1.32, "percent_on_the_guest": 65}}, "0": {"nearest_atoms_Å": {"Al": [2.47, 2.48, 2.48], "P": [2.64, 2.65, 2.65, 2.91, 2.92, 2.95], "In": [2.71]}, "largest_move_of_a_host_atom_Å": 0.16, "the_cell's_moment_μB": 2, "moment_on_the_guest_μB": 1.4, "highest_filled_orbital": {"eV": 1.07, "percent_on_the_guest": 64}, "lowest_empty_orbital": {"eV": 2.32, "percent_on_the_guest": 71}}, "-1": {"nearest_atoms_Å": {"P": [2.47, 2.5, 2.55, 2.66], "Al": [2.64, 2.68, 2.79, 2.82], "In": [2.81, 2.85]}, "largest_move_of_a_host_atom_Å": 0.13, "the_cell's_moment_μB": 1, "moment_on_the_guest_μB": 0.69, "highest_filled_orbital": {"eV": 1.12, "percent_on_the_guest": 72}, "lowest_empty_orbital": {"eV": 1.53, "percent_on_the_guest": 71}}, "-2": {"no_atom_moved_in_this_functional": true, "nearest_atoms_Å": {"P": [2.54, 2.56, 2.56, 2.57], "Al": [2.65, 2.68, 2.7, 2.71], "In": [2.76, 2.8]}, "largest_move_of_a_host_atom_Å": 0.12, "the_cell's_moment_μB": 0, "highest_filled_orbital": {"eV": 1.28, "percent_on_the_guest": 69}, "lowest_empty_orbital": {"eV": 2.67, "percent_on_the_guest": 26}}}}, "HSE06": {"moments_and_shares": "Hirshfeld's and Voronoi's, in our DFT code", "by_charge": {"+2": {"nearest_atoms_Å": {"Al": [2.55, 2.58, 2.58], "P": [2.59, 2.6, 2.6, 2.78, 2.78, 2.79], "In": [2.75]}, "largest_move_of_a_host_atom_Å": 0.26, "the_cell's_moment_μB": 0, "highest_filled_orbital": {"eV": -0.48, "percent_on_the_guest": 15}, "lowest_empty_orbital": {"eV": 1.68, "percent_on_the_guest": 42}}, "+1": {"nearest_atoms_Å": {"Al": [2.51, 2.51, 2.54], "P": [2.6, 2.6, 2.7, 2.74, 2.78, 3.01], "In": [2.73]}, "largest_move_of_a_host_atom_Å": 0.22, "the_cell's_moment_μB": 1, "moment_on_the_guest_μB": 0.71, "highest_filled_orbital": {"eV": 0.58, "percent_on_the_guest": 36}, "lowest_empty_orbital": {"eV": 1.95, "percent_on_the_guest": 42}}, "0": {"nearest_atoms_Å": {"Al": [2.47, 2.48, 2.48], "P": [2.65, 2.66, 2.66, 2.9, 2.91, 2.93], "In": [2.71]}, "largest_move_of_a_host_atom_Å": 0.16, "the_cell's_moment_μB": 2, "moment_on_the_guest_μB": 1.39, "highest_filled_orbital": {"eV": 0.91, "percent_on_the_guest": 38}, "lowest_empty_orbital": {"eV": 2.78, "percent_on_the_guest": 5}}, "-1": {"nearest_atoms_Å": {"P": [2.46, 2.49, 2.55, 2.66], "Al": [2.62, 2.67, 2.79, 2.82], "In": [2.81, 2.85]}, "largest_move_of_a_host_atom_Å": 0.14, "the_cell's_moment_μB": 1, "moment_on_the_guest_μB": 0.7, "highest_filled_orbital": {"eV": 1.0, "percent_on_the_guest": 45}, "lowest_empty_orbital": {"eV": 2.24, "percent_on_the_guest": 40}}, "-2": {"nearest_atoms_Å": {"P": [2.54, 2.56, 2.57, 2.57], "Al": [2.65, 2.67, 2.69, 2.7], "In": [2.76, 2.8]}, "largest_move_of_a_host_atom_Å": 0.12, "the_cell's_moment_μB": 0, "highest_filled_orbital": {"eV": 1.21, "percent_on_the_guest": 43}, "lowest_empty_orbital": {"eV": 3.05, "percent_on_the_guest": 6}}}}, "DD-RSH-CAM": {"moments_and_shares": "Hirshfeld's and Voronoi's, in our DFT code", "by_charge": {"+2": {"nearest_atoms_Å": {"Al": [2.55, 2.58, 2.58], "P": [2.59, 2.6, 2.6, 2.78, 2.79, 2.79], "In": [2.76]}, "largest_move_of_a_host_atom_Å": 0.26, "the_cell's_moment_μB": 0, "highest_filled_orbital": {"eV": -0.53, "percent_on_the_guest": 5}, "lowest_empty_orbital": {"eV": 2.0, "percent_on_the_guest": 41}}, "+1": {"nearest_atoms_Å": {"Al": [2.51, 2.51, 2.54], "P": [2.6, 2.6, 2.7, 2.75, 2.79, 3.01], "In": [2.74]}, "largest_move_of_a_host_atom_Å": 0.23, "the_cell's_moment_μB": 1, "moment_on_the_guest_μB": 0.78, "highest_filled_orbital": {"eV": 0.37, "percent_on_the_guest": 30}, "lowest_empty_orbital": {"eV": 2.21, "percent_on_the_guest": 40}}, "0": {"nearest_atoms_Å": {"Al": [2.47, 2.48, 2.48], "P": [2.66, 2.66, 2.67, 2.9, 2.91, 2.93], "In": [2.71]}, "largest_move_of_a_host_atom_Å": 0.17, "the_cell's_moment_μB": 2, "moment_on_the_guest_μB": 1.5, "highest_filled_orbital": {"eV": 0.65, "percent_on_the_guest": 32}, "lowest_empty_orbital": {"eV": 2.94, "percent_on_the_guest": 4}}, "-2": {"nearest_atoms_Å": {"P": [2.54, 2.56, 2.56, 2.56], "Al": [2.65, 2.67, 2.69, 2.7], "In": [2.76, 2.8]}, "largest_move_of_a_host_atom_Å": 0.13, "the_cell's_moment_μB": 0, "highest_filled_orbital": {"eV": 1.14, "percent_on_the_guest": 42}, "lowest_empty_orbital": {"eV": 3.21, "percent_on_the_guest": 6}}}}}, "structure": {"host": {"relaxed_in": "r²SCAN", "relaxed_by": "our DFT code", "cell": {"a": 5.579}, "sites": [["In", "1a", 0, 0, 0], ["Al", "3c", 0, 0.5, 0.5], ["P", "4e", 0.261, 0.261, 0.261]], "starting_structure": "an ordered model of a disordered alloy, made by putting other elements into a structure from the Materials Project or the Crystallography Open Database and relaxing it with the learned potential PET-OMat"}, "defect_in_r²SCAN": {"supercell_vectors_Å": [[-5.579, -5.579, 5.579], [-5.579, 5.579, 5.579], [-5.579, 0.0, -11.159]], "the_16_nearest_atoms_from_the_guest_by_charge_Å": {"+2": [["Al", -1.42, -1.53, 1.44], ["Al", -1.45, 1.44, -1.55], ["Al", 1.56, 1.44, 1.44], ["P", -0.01, 2.6, 0.01], ["P", -2.61, 0.0, 0.0], ["P", 0.02, 0.01, 2.61], ["In", 1.57, -1.59, -1.6], ["P", 2.81, 0.01, 0.01], ["P", -0.01, -2.81, 0.01], ["P", -0.05, 0.01, -2.82], ["P", -2.6, 2.61, 2.6], ["Al", -1.33, 1.33, 4.12], ["Al", -4.13, 1.33, 1.33], ["Al", -1.33, 4.14, 1.32], ["In", 1.46, 4.12, -1.44], ["In", -4.1, -1.49, -1.47]], "+1": [["Al", -1.42, -1.5, 1.42], ["Al", -1.45, 1.42, -1.47], ["Al", 1.63, 1.37, 1.37], ["P", 0.06, 0.01, 2.6], ["P", 0.03, 2.61, 0.03], ["P", -2.69, 0.0, 0.04], ["In", 1.67, -1.53, -1.51], ["P", -0.01, 0.01, -2.76], ["P", 0.03, -2.81, 0.03], ["P", 3.03, 0.0, 0.01], ["Al", -1.28, 1.32, 4.1], ["P", -2.59, 2.62, 2.61], ["Al", -1.28, 4.13, 1.34], ["Al", -4.15, 1.33, 1.36], ["In", 1.48, 4.11, -1.42], ["In", -4.12, -1.48, -1.42]], "0": [["Al", -1.37, 1.38, -1.53], ["Al", -1.36, -1.54, 1.38], ["Al", 1.53, 1.38, 1.38], ["P", -2.64, -0.03, -0.01], ["P", 0.01, 2.65, -0.01], ["P", 0.03, -0.03, 2.65], ["In", 1.56, -1.58, -1.55], ["P", 0.0, -0.03, -2.91], ["P", 2.92, -0.03, 0.0], ["P", 0.02, -2.95, -0.01], ["Al", -4.11, 1.29, 1.3], ["Al", -1.3, 1.29, 4.11], ["P", -2.6, 2.6, 2.61], ["Al", -1.3, 4.12, 1.31], ["In", -4.09, -1.49, -1.47], ["In", 1.47, 4.1, -1.46]], "-1": [["P", -1.38, 1.32, 1.56], ["P", 1.59, 1.31, -1.41], ["P", -1.46, -1.45, -1.51], ["Al", -2.64, -0.04, -0.01], ["P", 1.6, -1.45, 1.56], ["Al", 0.02, -0.04, -2.68], ["Al", 0.1, -0.08, 2.79], ["In", 0.05, 2.81, 0.01], ["Al", 2.82, -0.08, 0.06], ["In", 0.08, -2.85, 0.04], ["P", -4.04, 1.28, -1.41], ["P", -4.02, -1.37, 1.46], ["P", -1.38, 1.29, -4.08], ["P", 1.5, -1.37, -4.05], ["P", -1.37, -1.4, 4.15], ["P", 1.54, 1.26, 4.16]], "-2": [["P", 1.51, 1.35, -1.52], ["P", 1.49, -1.4, 1.55], ["P", -1.54, 1.36, 1.53], ["P", -1.54, -1.39, -1.51], ["Al", 2.65, -0.02, 0.02], ["Al", -0.04, -0.01, -2.68], ["Al", -2.7, 0.0, 0.0], ["Al", -0.01, 0.01, 2.71], ["In", -0.01, 2.76, 0.0], ["In", -0.02, -2.8, 0.01], ["P", 4.08, -1.32, -1.4], ["P", 1.41, -1.31, -4.09], ["P", 4.07, 1.31, 1.45], ["P", -1.48, 1.31, -4.09], ["P", -4.12, -1.3, 1.43], ["P", -1.44, -1.31, 4.12]]}}}, "notes": {"on all the methods": ["Charges from +4 to −2 were calculated, in a supercell of 48 atoms whose images lie 9.7 Å apart. There, at one mean-value k-point, away from Γ, VASP relaxed 182 defect structures with PBEsol, and then, with r²SCAN, the best at each charge that the defect held. A relaxation stops, often at its first step in the second functional, once it is predicted to gain under 4 meV more in the first or 8 meV in the second (16 after its first step), and that gain is counted. One that runs out of steps may have up to 50 meV left. The size correction (after Kumagai and Oba) uses a static permittivity of 10.2. Of the structures in PBEsol, 120 began from random places, at charges of +2, +1, 0, −1 and −2. An earlier best structure at each such charge was also relaxed further in PBEsol, towards a tolerance of 0.2 meV. Where PBEsol left other forms near the best there, the lowest few were relaxed in r²SCAN too. Last, four in PBEsol began from the best structure of a nearby charge. That stage, with its finds carried to nearby charges, lowered the first supercell's own state by 0.09 eV at −1 and 0.09 eV at −2.", "Only its likeliest places and some random ones were calculated, so a lower one may have been missed.", "A guest that takes a host atom's site, and leaves that atom between the others, can count as this defect too, but the search often misses such forms. The values aren't compared with those of the two as separate defects, which may cost less.", "Only the nearest neighbours are listed, so longer bonds may be left out.", "Every value leaves out spin–orbit coupling, which in r²SCAN narrows the host's gap by 0.04 eV (2%).", "The host was relaxed with its symmetry kept. On a coarser k-mesh that both codes took, VASP's gap with the supercell's PAW files differs from our DFT code's in HSE06 by +0.001 eV (+0.1%), and in DD-RSH-CAM by +0.004 eV (+0.1%).", "DD-RSH-CAM's share of exact exchange comes from the electronic permittivity in r²SCAN, and wasn't made self-consistent. Fitted to the screening in the random-phase approximation on r²SCAN's bands, its inverse range is 1.23 Å⁻¹.", "The search can still miss a lower structure. In 91 settled defects of a random sample, twelve further random starting structures at each charge that they held lowered the least energy at some Fermi level by over 0.1 eV in 11, in r²SCAN's first supercell. The median of those falls was 0.4 eV (17% of the gap), and the largest 1.9 eV. Counting unstable charges too, 27 of 424 states fell by over 0.1 eV. This record's search had one more round than was tested there, and how often that still misses a structure wasn't measured.", "At a charge of −1 and −2, the search's last stage replaced its earlier state, for a gain of under 0.5 eV. That earlier state could still be the lower in a larger supercell or a hybrid.", "To scale any error here, 0.1 eV is 4.2% of this crystal's gap in HSE06. The tests and other runs of ours that the methods' notes cite mostly used earlier builds of the programs."], "on r²SCAN": ["Aligned by the mean electrostatic potential, HSE06's valence-band top lies 0.28 eV below r²SCAN's, and its conduction-band bottom 0.06 eV above r²SCAN's, whose gap is 2.06 eV with the supercell's settings. Unless it is said below, a deep level stays put while those edges move, so its depth changes by that edge's shift.", "With r²SCAN, VASP also relaxed the states that are stable or nearly so in a larger supercell, of 96 atoms whose images lie 13.7 Å apart, and corrected them likewise. That changed their energies by +0.04 eV at +2, +0.06 eV at +1, +0.03 eV at 0, +0.02 eV at −1 and −0.05 eV at −2. The results include those changes, while the structures and the relaxation that follows a capture are the first cell's. Any other charge takes the change of the nearest one that was repeated. Counting from the valence-band top, the first cell alone gave (+2/+1) at 0.79 eV; (+1/0) at 1.31 eV; (0/−1) at 2.04 eV; (−1/−2) at 2.11 eV.", "At a charge of +2, it has 3 Al at 2.54 to 2.57 Å, 6 P at 2.60 to 2.82 Å and 1 In at 2.74 Å. At a charge of +1, with one unpaired electron and 83% of the atoms' spin on one Ru, it has 3 Al at 2.50 to 2.53 Å, 6 P at 2.60 to 3.03 Å and 1 In at 2.72 Å. At a charge of 0, with two unpaired electrons and 84% of the atoms' spin on one Ru, it has 3 Al at 2.48 Å, 6 P at 2.64 to 2.95 Å and 1 In at 2.71 Å. At a charge of −1, with one unpaired electron and 81% of the atoms' spin on one Ru, it has 4 P at 2.47 to 2.66 Å, 4 Al at 2.64 to 2.82 Å and 2 In at 2.81 to 2.85 Å. At a charge of −2, it has 4 P at 2.54 to 2.57 Å, 4 Al at 2.65 to 2.71 Å and 2 In at 2.76 to 2.80 Å.", "These energies put the crystal 12 meV per atom above its competing phases of other formulas, which is within the functional's error, so it is taken as level with them, which narrows the chemical potentials' range or fixes them. From its element at 0 K, whatever else that would form, it costs 0.72 eV less.", "Of that relaxation, 0.05 eV is the correction for the cell's size, mostly for the ions' polarisation beyond it. The motion and its forces are only those within the cell. By the forces that set off that motion, the phonons' mean energy is 33 meV, and so the Huang–Rhys factor is 6.5. That makes the band 0.20 eV wide at half its height in the cold, and 0.27 eV at 300 K. The two states' parabolas cross 1.3 eV up, which is the classical barrier to capture without light. Any error in HSE06's gap passes into these energies. Stiff modes rule the phonons' mean energy, so the Huang–Rhys factor is a lower bound. This isn't the light of a transition within Ru's own d or f shells, which wasn't calculated. In our tests of an earlier version of this method in GaN, emission peaks were 0.15 to 0.9 eV too low, or 4 to 26% of its gap.", "Where Ru has a partly filled d or f shell, its levels are less sure, since r²SCAN misplaces such a shell.", "With the Fermi level at the valence-band top, the formation energy is 2.84 eV at a charge of +4. By these runs that charge is never stable, and in a larger cell the defect may not keep it.", "The size correction reaches 2.0 eV in the first supercell, so the energy at a charge of +3 is less sure. The charge −1 is stable by only 0.01 eV, which is within this method's error, so it may not be stable at all. HSE06 often makes so wide a gap too narrow, by a few tenths of an eV or, in the widest, by over 2 eV, so levels may lie further from one edge or both than is given, and one just inside the true gap may be missed. The edges' error also passes into the formation energies of charged states, and of those with a shallow or localised carrier.", "The chemical potentials rest on energies at 0 K in r²SCAN, by our DFT code, of the elements, the host and any competing phases, each relaxed within its symmetry and searched for lower magnetic states in small cells. Those phases were picked from lists of known and predicted crystals by earlier calculations and learned potentials' estimates, so one may have been missed. Unmeasured cells that seem to be only the host with a little of the guest weren't counted."], "on HSE06": ["Our DFT code then relaxed the perfect cell and seven of the defect's structures in HSE06, on the same lattice. The perfect cell's atoms moved by up to 0.01 Å, which gained 0.00 eV, and the defect's structures were given the same moves beforehand. The valence-band top and the gap of 2.40 eV are HSE06's by our DFT code for the crystal's own cell, whose atoms were relaxed likewise, but on a k-mesh and with its symmetry kept. That hardly changed the gap.", "At each structure's end our DFT code searched for a lower electronic state, with the net spin free. The atoms were held in that search, so it can miss a state that is lower only once they have moved. For the states that count it found none more than 0.03 eV lower.", "With r²SCAN, VASP also relaxed the states that are stable or nearly so in a larger supercell, of 96 atoms whose images lie 13.7 Å apart, and corrected them likewise. That changed their energies by +0.04 eV at +2, +0.06 eV at +1, +0.03 eV at 0, +0.02 eV at −1 and −0.05 eV at −2. HSE06 wasn't run in that cell, and its energies at those charges are given the same changes. Any other charge takes the change of the nearest one that was repeated.", "As the Fermi level rises through the gap, the defect's charge goes from +2 to +1, then 0, then −1, then −2. (+2/+1) lies 0.72 eV above the valence-band top and 1.68 eV below the conduction-band bottom. (+1/0) lies 1.25 eV above the valence-band top and 1.15 eV below the conduction-band bottom. (0/−1) lies 2.09 eV above the valence-band top and 0.31 eV below the conduction-band bottom. (−1/−2) lies 2.12 eV above the valence-band top and 0.28 eV below the conduction-band bottom.", "At a charge of +2, it has 3 Al at 2.55 to 2.58 Å, 6 P at 2.59 to 2.79 Å and 1 In at 2.75 Å. At a charge of +1, with one unpaired electron and 70% of the atoms' spin on one Ru, it has 3 Al at 2.51 to 2.54 Å, 6 P at 2.60 to 3.01 Å and 1 In at 2.73 Å. At a charge of 0, with two unpaired electrons and 69% of the atoms' spin on one Ru, it has 3 Al at 2.48 Å, 6 P at 2.65 to 2.93 Å and 1 In at 2.71 Å. At a charge of −1, with one unpaired electron and 68% of the atoms' spin on one Ru, it has 4 P at 2.46 to 2.66 Å, 4 Al at 2.62 to 2.82 Å and 2 In at 2.81 to 2.85 Å. At a charge of −2, it has 4 P at 2.54 to 2.57 Å, 4 Al at 2.65 to 2.70 Å and 2 In at 2.76 to 2.80 Å.", "The defect's own relaxation in HSE06 gained 0.03 eV at +4, 0.02 eV at +3, 0.01 eV at +2, 0.01 eV at +1, 0.01 eV at 0, 0.01 eV at −1 and 0.01 eV at −2.", "At a charge of 0 the defect can capture a hole from the valence-band top, which frees 1.25 eV. The atoms then move, by 2.1 amu^½ Å in mass-weighted distance, and give 0.25 eV to phonons, so the emission peaks at 0.99 eV. Of that relaxation, 0.05 eV is the correction for the cell's size, mostly for the ions' polarisation beyond it. The motion and its forces are only those within the cell. By the forces that set off that motion, the phonons' mean energy is 35 meV, and so the Huang–Rhys factor is 7.3. That makes the band 0.22 eV wide at half its height in the cold, and 0.29 eV at 300 K. The two states' parabolas cross 0.97 eV up, which is the classical barrier to capture without light. Any error in HSE06's gap passes into these energies. Stiff modes rule the phonons' mean energy, so the Huang–Rhys factor is a lower bound. This isn't the light of a transition within Ru's own d or f shells, which wasn't calculated. This hybrid's light, as it's calculated here, wasn't checked against measurement.", "Where Ru has a partly filled d or f shell, its levels are less sure, since its starting structures and spins come from semilocal functionals, and a hybrid too can misplace such a shell. That near the conduction-band bottom, and at so high a charge, (−1/−2) may not lie in the gap at all, given the error of the correction for the cell's size.", "The charge −1 is stable by only 0.02 eV, which is within this method's error, so it may not be stable at all. HSE06 often makes so wide a gap too narrow, by a few tenths of an eV or, in the widest, by over 2 eV, so levels may lie further from one edge or both than is given, and one just inside the true gap may be missed."], "on DD-RSH-CAM": ["Our DFT code then relaxed the perfect cell and seven of the defect's structures in DD-RSH-CAM, on the same lattice. The perfect cell's atoms hardly moved. The valence-band top and the gap of 2.55 eV are DD-RSH-CAM's by our DFT code for the crystal's own cell, whose atoms were relaxed likewise, but on a k-mesh and with its symmetry kept. That hardly changed the gap. DD-RSH-CAM's share of exact exchange falls from 100% at short range to 13% at long range, which is the inverse of the crystal's electronic permittivity, and is half way between at 0.4 Å.", "At each structure's end our DFT code searched for a lower electronic state, with the net spin free. The atoms were held in that search, so it can miss a state that is lower only once they have moved. For the states that count it found none more than 0.03 eV lower.", "With r²SCAN, VASP also relaxed the states that are stable or nearly so in a larger supercell, of 96 atoms whose images lie 13.7 Å apart, and corrected them likewise. That changed their energies by +0.04 eV at +2, +0.06 eV at +1, +0.03 eV at 0, +0.02 eV at −1 and −0.05 eV at −2. DD-RSH-CAM wasn't run in that cell, and its energies at those charges are given the same changes. Any other charge takes the change of the nearest one that was repeated.", "It takes more than one electron at once, but there the charge −1 lies 0.05 eV higher, so near that a negative U isn't shown.", "That puts (+2/+1) 1.59 eV, (+1/0) 1.12 eV, (0/−1) 0.37 eV and (−1/−2) 0.36 eV below HSE06's conduction-band bottom.", "At a charge of +2, it has 3 Al at 2.55 to 2.58 Å, 6 P at 2.59 to 2.79 Å and 1 In at 2.76 Å. At a charge of +1, with one unpaired electron and 74% of the atoms' spin on one Ru, it has 3 Al at 2.51 to 2.54 Å, 6 P at 2.60 to 3.01 Å and 1 In at 2.74 Å. At a charge of 0, with two unpaired electrons and 75% of the atoms' spin on one Ru, it has 3 Al at 2.47 Å, 6 P at 2.66 to 2.93 Å and 1 In at 2.71 Å. At a charge of −2, it has 4 P at 2.54 to 2.56 Å, 4 Al at 2.65 to 2.70 Å and 2 In at 2.76 to 2.80 Å.", "The defect's own relaxation in DD-RSH-CAM gained 0.03 eV at +4, 0.02 eV at +3, 0.01 eV at +2, 0.01 eV at +1, 0.01 eV at 0, 0.01 eV at −1 and 0.01 eV at −2.", "Of that relaxation, 0.05 eV is the correction for the cell's size, mostly for the ions' polarisation beyond it. The motion and its forces are only those within the cell. By the forces that set off that motion, the phonons' mean energy is 34 meV, and so the Huang–Rhys factor is 7.6. That makes the band 0.22 eV wide at half its height in the cold, and 0.29 eV at 300 K. The two states' parabolas cross 1.1 eV up, which is the classical barrier to capture without light. Any error in DD-RSH-CAM's gap passes into these energies. Stiff modes rule the phonons' mean energy, so the Huang–Rhys factor is a lower bound. This isn't the light of a transition within Ru's own d or f shells, which wasn't calculated. This hybrid's light, as it's calculated here, wasn't checked against measurement.", "Where Ru has a partly filled d or f shell, its levels are less sure, since its starting structures and spins come from semilocal functionals, and a hybrid too can misplace such a shell. That near the conduction-band bottom, and at so high a charge, (0/−2) may not lie in the gap at all, given the error of the correction for the cell's size."]}, "run_times": ["HSE06 single point, with a search for lower states, in our DFT code, 2 runs (48 to 49 atoms): 131 to 219 s each on 8 vCPUs (Intel Xeon).", "HSE06 relaxation, with a search for lower states, in our DFT code, 9 runs (48 to 49 atoms): 143 to 375 s each on 8 vCPUs (AMD EPYC, Intel Xeon).", "HSE06 band edges of the host in our DFT code, 2 runs (8 atoms): 6 to 10 s each on 16 vCPUs (AMD EPYC, Intel Xeon).", "HSE06 relaxation of the host's own cell in our DFT code (8 atoms): 13 s on 8 vCPUs (AMD EPYC).", "DD-RSH-CAM single point, with a search for lower states, in our DFT code, 2 runs (48 to 49 atoms): 161 to 297 s each on 8 vCPUs (Intel Xeon).", "DD-RSH-CAM relaxation, with a search for lower states, in our DFT code, 8 runs (48 to 49 atoms): 64 to 891 s each on 8 vCPUs (AMD EPYC, Intel Xeon).", "DD-RSH-CAM band edges of the host in our DFT code, 2 runs (8 atoms): 11 to 21 s each on 16 vCPUs (Intel Xeon).", "DD-RSH-CAM relaxation of the host's own cell in our DFT code (8 atoms): 36 s on 8 vCPUs (Intel Xeon).", "HSE06 single point of a reference in our DFT code (2 atoms): 35 s on 8 vCPUs (AMD EPYC).", "r²SCAN single point, with a search for lower states, in our DFT code, 6 runs (48 to 49 atoms): 23 to 53 s each on 8 vCPUs (AMD EPYC).", "r²SCAN single point of a reference in our DFT code (2 atoms): 6 s on 8 vCPUs (AMD EPYC).", "G₀W₀ of the host in our DFT code (8 atoms): 9 s on 16 vCPUs (Intel Xeon).", "G₀W₀ of a doped supercell in our DFT code, 2 runs (49 atoms): 39 to 46 s each on 16 vCPUs (AMD EPYC, Intel Xeon)."]}